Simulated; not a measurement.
{"formula": "PbSe", "space_group": "P6_3mc", "property": "Bader charges", "method": {"name": "r²SCAN+rVV10, with Bader's analysis of the density", "program": "our DFT code", "known_error": "In our tests on over 100 crystals, our DFT code's and VASP's mean charges of an element differed by 0.01 e in the median, and by about 0.3 e at most, in perchlorates, where our DFT code's match a calculation with all the electrons."}, "notes": ["A Bader charge is not an oxidation state: in a salt it's usually smaller, and in an alloy it also counts how the atoms share the space.", "Our own script averages the atoms' charges, and gives any maximum of the density on a bond between two like atoms of a non-metal or metalloid to those atoms.", "The values leave out spin–orbit coupling.", "The remaining notes are on the crystal's structure and ground state.", "Without spin–orbit coupling, the gap in r²SCAN+rVV10 of a compound of Pb, Bi or Po can be far wider than the real one, as it is in PbTe and Bi₂Te₃.", "With spin–orbit coupling a gap in r²SCAN+rVV10 is usually too narrow, so it needn't be nearer the real one than the gap without."], "values": {"mean_charges_e": {"Pb": 0.93, "Se": -0.93}, "mean_basin_volumes_Å3": {"Pb": 26.0, "Se": 33.1}}, "structure": {"cell": {"a": 4.233, "c": 7.626}, "sites": [["Pb", "2a", 0, 0, 0], ["Se", "2b", "1/3", "2/3", 0.2242]], "relaxed_in": "r²SCAN+rVV10", "starting_structure": "a calculated one from the Alexandria database"}, "ground_state": {"method": "r²SCAN+rVV10", "program": "our DFT code", "energy_above_hull_meV_per_atom": 56, "magnetic_order": "none"}, "notes_on_the_results": {"notes": ["The remaining notes are on the crystal's structure and ground state.", "The crystal lies 56 meV per atom above another structure of this formula, a measured one (COD 9011360) in space group Fm-3m."]}, "run_times": {"this_property": ["Our DFT code, r²SCAN+rVV10 single point with Bader charges (4 atoms, 405 k-points): 8 s on 4 vCPUs (AMD EPYC)."]}}